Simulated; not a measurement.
{"material": "amorphous SiO₂/largely crystalline HfO₂ with an oxide layer of 75% Sr and 25% Pr", "family": "dipole layers between amorphous silica and largely crystalline hafnia", "design": {"dopant": "Sr", "codopant": "Pr", "share": 25}, "added_cations_1e14_per_cm2": {"Pr": 1.81, "Sr": 5.44}, "method": "Learned potentials made this structure. NEP89 quenched the two films, and PET-MAD relaxed them, and then, with every mass set to 25 u, melted the middle of the stack at 5000 K, held it at 3200 K for 4.5 ps, cooled it to 1400 K in 9 ps and then to 100 K, and relaxed it. r²SCAN in our DFT code at 500 eV (PAW, Γ point, dipole correction) then relaxed it for up to 12 steps, towards 0.12 eV/Å. Atoms tagged 0 stayed where the potentials put them, and those tagged 2 moved as one body. The undoped stacks' and crystalline oxides' values were calculated beforehand in our DFT code, with the same PAW files. A threshold shift is the vacuum step of a blank, which is the same stack with a layer of HfO₂, less this stack's. The learned potential is poor for open 4f shells, so it melted La in place of Pr, and only the DFT relaxation tells the two apart. There Pr is trivalent, with its 4f electrons held in the core, so their levels are left out of the gap.", "check_against_measurements": "This method missed its check: for six elements, differences between mean shifts were 0.32 V off, where 0.25 was allowed and predicting no change gives 0.44. That supports a large change's direction, and not its size. The other quantities are unchecked. No measured shift was compared for Pr. Measured with Sr alone, in other stacks: the most negative of five caps of unknown dose (Kirsch et al., Applied Physics Letters, 2008), whose shifts were 0.25 to 0.6 V in size (Sivasubramani et al., VLSI Symposium 2007).", "limits": "There is no silicon channel, gate metal or fixed charge, and the layer was put at the interface by hand. The potentials have no explicit long-range electrostatics. PET-MAD's energies favour large dipoles more than r²SCAN's do, so it probably exaggerates differences between layers. The slab's free faces can set its gap. The melt's height is fixed by an assumed volume for each oxide, which the added thickness mostly repeats.", "note": "This is one small glass. Its step scatters from glass to glass by 0.6 to 1.2 V, depending on the layer, so only the mean of many is a prediction. A state's shares are as our DFT code divides it among the atoms, and another division would give other shares.", "caution": "Some of these results are doubtful; see the notes after them.", "zero_of_the_shifts": "The blank only adds HfO₂ to HfO₂, which should shift nothing, yet its vacuum step lies 0.26 ± 0.05 V from that of the stack with no layer, for an unknown cause. So the zero of these shifts is unsure by about that much, and those from the blank were mostly more negative than the measured ones.", "threshold_shift_of_all_cells_V": {"mean": -0.888, "standard_error": 0.077, "cells": 127, "mean_from_the_stack_with_no_layer": -0.621}, "r2SCAN": {"vacuum_step_hafnia_less_silica_eV": -0.869, "slab_gap_eV": 4.101, "highest_filled_state_shares": {"O": 0.96, "Si": 0.0, "Hf": 0.03, "Sr": 0.01, "Pr": 0.0}, "lowest_empty_state_shares": {"O": 0.4, "Si": 0.0, "Hf": 0.6, "Sr": 0.0, "Pr": 0.0}, "threshold_shift_V": -0.421, "largest_force_left_eV_per_angstrom": 0.314, "dopants": {"Pr": {"effective_coordination_number": 5.35, "oxygen_bond_angstrom": 2.43, "share_of_its_oxygens_on_Si": 0.4, "share_of_its_oxygens_on_Hf": 0.7}, "Sr": {"effective_coordination_number": 5.4, "oxygen_bond_angstrom": 2.507, "share_of_its_oxygens_on_Si": 0.48, "share_of_its_oxygens_on_Hf": 0.6}}, "Si_O_Si_bridges": 43, "oxygens_on_one_Si": 10, "O_O_bonds": 0}, "structure_from_the_learned_potentials": {"cell_angstrom": [10.5, 10.5, 29.0], "elements": "O Si O Si O O O Si Si Si Si O O O O O O O Si O O O O O O O O Si Si O O O Si Si Si Si O O O O O Si O Si Si O O Si O O O Si Si Si O O Si O O O O O O O O O O Si Si O O Si O O O Hf Hf O O O O Hf Hf O O Hf O O O Hf Hf O Hf O O O O O O Hf Hf Hf O Hf Hf O O O O O O O O O Hf Hf Hf O O O O Hf Hf O O O Hf O O Hf O Hf Hf O Hf O O O O Hf O O O O O Sr Sr Sr O O O Sr Sr O Sr Pr O O O O Pr", "tags": "00011100100010000111001100100010110000110000111000011111110011111011111012211122112222122111112111222211121111111112222122222211112121212212222211111111111111111", "positions_angstrom": [[5.39, 8.342, 5.682], [2.246, 3.444, 5.766], [2.34, 6.485, 7.75], [3.592, 8.8, 10.887], [9.095, 5.185, 10.527], [3.672, 8.232, 12.374], [1.194, 2.421, 5.048], [0.856, 8.887, 6.264], [7.867, 4.306, 9.925], [4.861, 2.137, 6.38], [2.404, 6.354, 6.121], [0.125, 1.775, 7.373], [9.574, 9.539, 10.369], [1.341, 10.381, 5.827], [5.27, 7.155, 7.997], [6.27, 3.005, 6.392], [5.158, 4.375, 8.24], [2.963, 3.75, 9.746], [2.026, 1.133, 10.925], [4.13, 4.61, 11.665], [3.773, 2.955, 5.473], [7.704, 4.504, 8.276], [0.903, 8.153, 15.337], [2.304, 4.568, 13.364], [3.962, 6.274, 5.752], [1.108, 8.76, 7.862], [2.536, 8.016, 9.911], [6.443, 4.4, 7.245], [5.823, 9.786, 6.295], [7.312, 9.922, 5.707], [7.296, 0.32, 10.09], [1.628, 7.661, 5.526], [5.611, 3.911, 11.675], [7.128, 1.609, 11.046], [0.986, 2.712, 8.353], [5.941, 8.342, 8.853], [6.418, 5.698, 6.253], [5.719, 9.681, 7.924], [3.146, 10.434, 10.891], [9.351, 9.928, 13.058], [4.353, 1.982, 7.931], [0.433, 1.247, 5.87], [5.031, 0.62, 5.822], [8.786, 10.09, 6.259], [10.374, 9.663, 11.808], [5.062, 8.599, 10.182], [7.23, 4.866, 16.092], [1.553, 7.498, 8.763], [9.752, 8.802, 5.996], [9.444, 0.815, 5.408], [1.853, 4.984, 5.431], [2.552, 4.094, 11.804], [0.129, 5.162, 10.011], [7.716, 6.277, 15.403], [0.747, 0.551, 11.73], [0.786, 8.457, 12.246], [8.297, 0.396, 13.798], [5.656, 2.361, 11.025], [0.121, 3.906, 9.0], [8.699, 10.322, 7.875], [7.526, 8.334, 9.192], [6.511, 4.814, 10.64], [6.113, 3.916, 13.162], [0.341, 6.617, 9.352], [1.558, 1.636, 9.446], [2.088, 3.343, 7.365], [1.209, 4.914, 11.19], [8.323, 9.772, 9.372], [3.978, 3.385, 8.66], [8.118, 2.753, 10.402], [7.394, 1.143, 12.6], [5.295, 6.881, 6.396], [8.962, 3.471, 19.192], [7.753, 0.568, 23.948], [7.425, 9.318, 22.134], [1.79, 0.786, 17.791], [4.089, 2.256, 19.923], [3.657, 7.704, 19.549], [10.194, 0.573, 23.897], [4.896, 9.324, 21.938], [4.748, 0.007, 14.916], [5.695, 8.943, 15.643], [1.062, 4.068, 22.423], [2.502, 4.067, 23.95], [4.943, 7.573, 23.896], [8.899, 5.818, 23.523], [0.8, 4.121, 20.302], [7.753, 4.068, 23.952], [2.176, 2.318, 22.136], [10.307, 5.858, 19.811], [10.144, 9.523, 19.787], [5.869, 0.753, 20.164], [5.555, 4.221, 17.228], [6.123, 3.664, 20.199], [2.503, 0.567, 23.949], [4.64, 3.908, 15.543], [7.446, 9.924, 14.816], [8.808, 0.882, 20.026], [7.425, 2.32, 22.136], [3.647, 5.818, 23.524], [3.648, 9.317, 23.523], [6.312, 4.07, 22.425], [0.915, 0.457, 20.376], [4.63, 5.972, 19.763], [4.848, 9.365, 19.627], [2.175, 9.318, 22.135], [8.52, 6.337, 19.456], [0.551, 7.668, 20.278], [3.949, 7.955, 15.438], [3.72, 5.429, 17.861], [1.945, 0.476, 15.863], [3.525, 4.264, 20.156], [6.925, 2.575, 17.487], [10.375, 1.36, 17.928], [7.351, 2.254, 19.411], [1.062, 0.568, 22.424], [8.899, 2.319, 23.525], [10.194, 4.074, 23.894], [10.148, 2.325, 21.939], [6.451, 7.134, 14.772], [7.754, 7.568, 23.949], [1.063, 7.568, 22.421], [8.898, 9.318, 23.524], [2.503, 7.567, 23.947], [10.147, 9.327, 21.938], [10.146, 5.827, 21.938], [7.346, 7.526, 18.503], [9.005, 5.96, 14.536], [3.505, 0.202, 19.023], [10.422, 2.222, 19.814], [2.175, 5.817, 22.135], [2.232, 4.178, 18.392], [6.312, 7.568, 22.424], [0.884, 5.684, 18.137], [6.312, 0.568, 22.423], [6.158, 7.704, 20.264], [7.425, 5.817, 22.137], [10.194, 7.573, 23.894], [6.061, 5.911, 18.333], [3.648, 2.317, 23.525], [4.898, 2.324, 21.941], [4.943, 4.072, 23.896], [4.944, 0.57, 23.895], [4.896, 5.827, 21.94], [1.544, 3.168, 16.843], [0.452, 6.406, 13.43], [6.241, 2.164, 14.821], [2.368, 7.524, 17.383], [8.864, 1.536, 14.777], [8.694, 9.061, 18.508], [0.897, 9.433, 18.102], [9.325, 3.268, 16.56], [4.562, 5.89, 13.917], [5.757, 8.956, 17.767], [2.661, 2.672, 14.888], [2.613, 9.388, 14.18], [4.338, 2.787, 18.078], [8.12, 7.389, 16.599], [2.475, 2.417, 11.871], [2.074, 2.29, 19.262], [9.735, 9.292, 16.264]]}, "structure_after_r2SCAN": {"cell_angstrom": [10.5, 10.5, 29.0], "elements": "O Si O Si O O O Si Si Si Si O O O O O O O Si O O O O O O O O Si Si O O O Si Si Si Si O O O O O Si O Si Si O O Si O O O Si Si Si O O Si O O O O O O O O O O Si Si O O Si O O O Hf Hf O O O O Hf Hf O O Hf O O O Hf Hf O Hf O O O O O O Hf Hf Hf O Hf Hf O O O O O O O O O Hf Hf Hf O O O O Hf Hf O O O Hf O O Hf O Hf Hf O Hf O O O O Hf O O O O O Sr Sr Sr O O O Sr Sr O Sr Pr O O O O Pr", "tags": "00011100100010000111001100100010110000110000111000011111110011111011111012211122112222122111112111222211121111111112222122222211112121212212222211111111111111111", "positions_angstrom": [[5.39, 8.342, 5.682], [2.246, 3.444, 5.766], [2.34, 6.485, 7.75], [3.562, 8.845, 10.847], [9.134, 5.248, 10.519], [3.527, 8.308, 12.34], [1.194, 2.421, 5.048], [0.856, 8.887, 6.264], [7.881, 4.437, 9.906], [4.861, 2.137, 6.38], [2.404, 6.354, 6.121], [0.125, 1.775, 7.373], [9.424, 9.84, 10.386], [1.341, 10.381, 5.827], [5.27, 7.155, 7.997], [6.27, 3.005, 6.392], [5.158, 4.375, 8.24], [3.076, 3.643, 9.79], [2.02, 1.174, 10.932], [4.137, 4.848, 11.536], [3.773, 2.955, 5.473], [7.704, 4.504, 8.276], [0.56, 8.354, 15.065], [2.21, 4.676, 13.089], [3.962, 6.274, 5.752], [1.108, 8.76, 7.862], [2.499, 8.024, 9.921], [6.443, 4.4, 7.245], [5.823, 9.786, 6.295], [7.312, 9.922, 5.707], [7.112, 0.5, 9.792], [1.628, 7.661, 5.526], [5.582, 4.148, 11.497], [6.936, 1.744, 10.772], [0.986, 2.712, 8.353], [5.941, 8.342, 8.853], [6.418, 5.698, 6.253], [5.719, 9.681, 7.924], [3.14, 10.482, 10.828], [9.175, 10.201, 13.006], [4.353, 1.982, 7.931], [0.433, 1.247, 5.87], [5.031, 0.62, 5.822], [8.786, 10.09, 6.259], [10.22, 9.819, 11.8], [5.034, 8.614, 10.17], [6.755, 5.23, 15.749], [1.553, 7.498, 8.763], [9.752, 8.802, 5.996], [9.444, 0.815, 5.408], [1.853, 4.984, 5.431], [2.584, 4.157, 11.547], [0.13, 5.23, 9.895], [7.307, 6.578, 15.024], [0.794, 0.573, 11.829], [0.519, 8.522, 12.173], [7.961, 0.644, 13.54], [5.468, 2.673, 10.402], [0.121, 3.906, 9.0], [8.699, 10.322, 7.875], [7.508, 8.393, 9.253], [6.558, 5.072, 10.588], [6.11, 3.687, 12.871], [0.245, 6.686, 9.227], [1.469, 1.642, 9.49], [2.088, 3.343, 7.365], [1.314, 5.066, 10.941], [8.216, 9.879, 9.333], [4.365, 3.194, 9.017], [8.028, 2.884, 10.414], [6.991, 1.146, 12.274], [5.295, 6.881, 6.396], [8.439, 3.801, 18.763], [7.208, 0.933, 23.531], [6.88, 9.683, 21.717], [1.297, 0.934, 17.553], [3.552, 2.63, 19.501], [3.197, 8.029, 19.189], [9.649, 0.938, 23.48], [4.352, 9.69, 21.521], [4.402, 0.133, 14.576], [5.36, 9.101, 15.302], [0.518, 4.433, 22.006], [1.958, 4.432, 23.533], [4.399, 7.938, 23.479], [8.354, 6.184, 23.106], [0.274, 4.46, 19.879], [7.208, 4.433, 23.535], [1.631, 2.683, 21.718], [9.799, 6.209, 19.42], [9.574, 9.86, 19.421], [5.382, 1.101, 19.774], [5.109, 4.521, 16.87], [5.577, 4.045, 19.739], [1.958, 0.932, 23.532], [4.312, 4.113, 15.164], [7.131, 10.188, 14.577], [8.305, 1.223, 19.597], [6.88, 2.685, 21.719], [3.103, 6.183, 23.107], [3.104, 9.682, 23.106], [5.768, 4.435, 22.008], [0.399, 0.801, 19.926], [4.125, 6.267, 19.356], [4.383, 9.699, 19.264], [1.63, 9.683, 21.718], [8.013, 6.605, 18.984], [0.005, 8.022, 19.906], [3.609, 8.108, 15.213], [3.244, 5.723, 17.438], [1.628, 0.682, 15.651], [2.977, 4.601, 19.729], [6.436, 2.861, 17.106], [9.94, 1.72, 17.469], [6.844, 2.589, 19.029], [0.517, 0.934, 22.007], [8.354, 2.684, 23.108], [9.649, 4.439, 23.476], [9.603, 2.69, 21.522], [6.129, 7.399, 14.217], [7.209, 7.933, 23.532], [0.518, 7.934, 22.004], [8.354, 9.683, 23.107], [1.958, 7.932, 23.53], [9.602, 9.693, 21.521], [9.602, 6.192, 21.521], [6.833, 7.852, 18.136], [8.698, 6.201, 14.349], [2.991, 0.522, 18.756], [9.911, 2.58, 19.354], [1.63, 6.182, 21.718], [1.676, 4.553, 17.9], [5.768, 7.934, 22.006], [0.414, 6.124, 17.786], [5.767, 0.933, 22.006], [5.691, 8.062, 19.877], [6.881, 6.183, 21.72], [9.649, 7.938, 23.477], [5.543, 6.277, 17.918], [3.103, 2.682, 23.108], [4.353, 2.689, 21.524], [4.398, 4.438, 23.479], [4.399, 0.935, 23.478], [4.352, 6.192, 21.523], [0.945, 3.882, 16.224], [0.252, 6.449, 13.34], [5.836, 2.196, 14.712], [1.949, 7.856, 17.06], [8.431, 1.886, 14.418], [8.176, 9.381, 18.114], [0.344, 9.666, 17.768], [8.879, 3.688, 16.083], [4.155, 6.144, 13.717], [5.282, 9.293, 17.408], [2.31, 2.873, 14.645], [2.266, 9.56, 13.96], [3.833, 3.074, 17.648], [7.535, 7.783, 16.18], [2.489, 2.464, 11.854], [1.538, 2.651, 18.738], [9.292, 9.495, 15.908]]}, "notes_on_the_results": {"known_limit": "Where our DFT code holds a lanthanide's 4f shell in the core, it uses pslibrary's PAW files with an added f projector. That projector was set by agreement with VASP, so a repeat in VASP isn't wholly independent. "}, "run_times": ["melt and quench of 2 cells with the learned potential PET-MAD, 64 runs (161 atoms): 2,069 to 5,123 s each on 4 vCPUs (AMD EPYC, Intel Xeon).", "r²SCAN relaxation in our DFT code, 127 runs (161 atoms): 134 to 1,292 s each on 16 vCPUs (AMD EPYC, Intel Xeon).", "HSE06 single point in our DFT code, 4 runs (161 atoms): 418 to 782 s each on 16 vCPUs (AMD EPYC, Intel Xeon)."]}